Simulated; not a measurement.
{"formula": "NaBa2CeS4", "space_group": "P2/m", "property": "magnetic ground state among collinear orders", "method": {"name": "r²SCAN+rVV10", "program": "dft", "known_error": "On compounds of Ce, Yb and the actinides in our tests, it told rightly whether a magnet has a net moment or is an antiferromagnet in 29 of 41, and gave moments to 30 of 43 that have no magnetic order. Its competing phases and elements may have used any of our builds. Put on one zero, their energies agreed within 0.13 meV per atom in nine of ten, but about one magnetic run in fifty ended in another state."}, "notes": ["The moments are spins alone, and a site's is that within a sphere whose radius is about 0.4 of its atom's shortest bond.", "r²SCAN leaves the 4f electron of trivalent Ce at the Fermi level, which can make an insulator a metal. A partly filled 4f shell has several states in r²SCAN, and a calculation can end in one that is up to 0.1 eV per atom above the lowest.", "Beside the open 4f shell of trivalent Ce, Eu or Yb, the gap in r²SCAN+rVV10 usually opens at the 4f levels, and was 4 to 8 times too narrow in our tests on five oxides.", "The moment on Ce is the spin alone, without the orbital moment, which opposes the spin and is usually larger."], "caution": "Some of these results are doubtful; see the notes after them.", "structure": {"cell": {"a": 7.404, "b": 4.341, "c": 7.46, "beta": 108.84}, "sites": [["Na", "1a", 0, 0, 0], ["Ba", "1f", 0, 0.5, 0.5], ["Ba", "1g", 0.5, 0, 0.5], ["Ce", "1e", 0.5, 0.5, 0], ["S", "2m", 0.2647, 0, 0.7763], ["S", "2n", 0.2575, 0.5, 0.2302]], "relaxed_in": "r²SCAN+rVV10", "starting_structure": "a calculated one from the Alexandria database"}, "values": {"magnetic_order": "ferromagnetic", "kind_of_order_is_decided_in_this_method": false, "net_moment_μB_per_formula_unit": 1.0, "magnetisation_T": 0.051, "site_moments_μB": {"Ce": 1.0}, "list_of_orders": [{"order": "parallel spins", "energy_meV_per_magnetic_atom": 0}, {"order": "spins opposed in none of the Ce–Ce pairs at 4.34 Å, all at 7.40 Å and none at 7.46 Å", "energy_meV_per_magnetic_atom": 0.0}, {"order": "spins opposed in none of the Ce–Ce pairs at 4.34 Å, none at 7.40 Å and all at 7.46 Å", "energy_meV_per_magnetic_atom": 0.1}, {"order": "spins opposed in none of the Ce–Ce pairs at 4.34 Å, all at 7.40 Å and all at 7.46 Å", "energy_meV_per_magnetic_atom": 0.2}, {"order": "spins opposed in all of the Ce–Ce pairs at 4.34 Å, all at 7.40 Å and none at 7.46 Å", "energy_meV_per_magnetic_atom": 0.3}]}, "ground_state": {"method": "r²SCAN+rVV10", "program": "dft", "energy_above_hull_meV_per_atom": 59}, "notes_on_the_results": {"notes": ["By their coarse meshes of k-points, the list's energies can be several meV off.", "The lowest orders that were compared lie within 1 meV per magnetic atom of each other, so in this method the crystal would order only below about 10 K, if at all, unless other pairs of spins couple more strongly.", "The magnetic order is undecided, since the lowest states are too close to rank with confidence. One of them has opposed spins and no net moment, and the values are for another.", "This is the lowest state found from nine collinear starts. The list's distances and energies, per Ce, are from rougher runs with fewer k-points, on the structure relaxed from parallel spins. With the full k-points, and relaxed only where that promised a gain, the best other state lies within 0.1 meV per Ce of it. In the rougher runs, an opposed order at +0.6 meV per Ce has a gap in r²SCAN+rVV10 that is 0.07 eV wider than parallel spins'. The list leaves out further states, from +0.4 up."]}}